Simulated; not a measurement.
{"formula": "K3PbIrO6", "space_group": "R-3c", "property": "Mössbauer parameters", "of": {"nucleus": "193Ir"}, "method": {"name": "r²SCAN", "program": "dft", "known_error": "These runs use the DFT code's usual PAW data, as the ground state did."}, "notes": ["The hyperfine field rests on the calculated magnetic order, leaves out its orbital and dipolar parts, which can be as large, and isn't given as a value. It has hardly been tested at this nucleus, and may be several times off.", "Spin–orbit coupling is left out, which can move the gradients at and beside Pb and Ir. In our tests it moved some heavy elements' by next to nothing, and Bi's in Bi₂Se₃ by over half.", "The gradients are those of the magnetic state, whose order, uneven filling of the orbitals or slight distortion can give a site a gradient or an asymmetry that the structure's symmetry forbids.", "The gradient at Ir depends on how its open d shell is filled, which spin–orbit coupling, left out here, can change. In our tests on four salts of Fe with nearly degenerate d orbitals, the splittings were mostly 1.6 to 3 times too large.", "The remaining notes are on the crystal's structure and ground state.", "The ground state's two gaps alone don't show whether spin–orbit coupling has inverted the bands.", "With spin–orbit coupling a gap in r²SCAN is usually too narrow, unless the bands are inverted, so it needn't be nearer the real one than the gap without.", "The magnetic orders were compared without spin–orbit coupling, which is strong on Ir, and can change which is lowest.", "r²SCAN can choose the wrong magnetic order, or give one to a crystal that really has none."], "caution": "The crystal's structure or ground state is in some doubt; see the notes after the results.", "structure": {"cell": {"a": 10.289, "c": 11.745}, "sites": [["K", "18e", 0.361, 0, 0.25], ["Pb", "6a", 0, 0, 0.25], ["Ir", "6b", 0, 0, 0], ["O", "36f", 0.016, 0.155, 0.395]], "relaxed_in": "r²SCAN", "starting_structure": "a guess, made by putting other elements into another crystal's structure, and relaxing or resizing it with learned potentials"}, "values": {"sites": {"Ir": {"isomer_shift_mm_per_s": 0.6, "quadrupole_splitting_mm_per_s": -4.38, "Vzz_1e21_V_per_m2": -28.4, "asymmetry": 0, "Vzz_axis": "along c", "contact_hyperfine_field_T": null}}}, "ground_state": {"method": "r²SCAN", "program": "dft", "energy_above_hull_meV_per_atom": 0, "magnetic_order": "antiferromagnetic"}, "notes_on_the_results": {"notes": ["The parameters are for atoms at rest. Velocities are for the γ ray of 73 keV. The splitting has the sign of eQVzz, for the ground level's tabulated quadrupole moment Q of +751 mb (Stone, IAEA, INDC(NDS)-0833, 2021).", "At Ir the calculation gives a contact hyperfine field of size 52.1 T.", "By Löwdin's projections in the DFT code, Ir's d orbitals hold 6.70 electrons, and dxy + dx²−y² − (dxz + dyz)/2 − dz² is −0.19, with z along the axis of Vzz. These counts move charge from anions to cations, so they compare only between sites with like neighbours, and to about 0.03 electron. A positive imbalance makes Vzz more positive, but uneven p orbitals, which aren't counted, often outweigh it.", "The isomer shift is against Ir metal, from the density at the nucleus by a straight line that is fitted to the measured shifts of 7 sites. So few sites make the known error itself unsure, and five of them are complex ions, which we calculated in salts of our own choice.", "The remaining notes are on the crystal's structure and ground state.", "Without a U, the gap in r²SCAN of a compound with moments on an open d shell can be several times too narrow."]}, "run_times": {"this_property": ["r²SCAN single point with electric field gradients (22 atoms, 112 k-points, spin-polarised): 3.0 min on 4 vCPUs (Intel Xeon).", "r²SCAN single point (22 atoms, 112 k-points, spin-polarised): 17 s on 16 vCPUs (AMD EPYC).", "Together these used 17 vCPU-minutes."]}}